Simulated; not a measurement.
{"formula": "BaMn2F6", "space_group": "P-31m", "property": "surface energy and band edges", "of": {"face": "(1 0 -1 1)", "termination": "F, with F at 0.18 Å and Mn at 0.63 Å beneath it as cut"}, "method": {"name": "r²SCAN+U (U = 1.7 eV on Mn) on a slab, with HSE06 for the band edges that are marked so", "program": "dft", "known_error": "Magnets with a gap are untested, and on ten faces of other crystals ionisation energies were on average 0.8 eV too low in r²SCAN and 0.4 eV off in HSE06, and up to 1.7 and 1.1 too low. No slab in those tests had a U."}, "notes": ["The slab was started in the crystal's magnetic order, and no other was tried at the face.", "The band edges are the crystal's own, and leave out the face's states in the gap.", "The moments are sizes, for each element's outermost atoms, however deep those lie. Each is within a sphere whose radius is about 0.4 of its atom's shortest bond, so a change in that bond at the face changes the value by that alone.", "The cut breaks 4.8 Ba–F (2.62 Å) and 4.8 Mn–F (2.12 Å) bonds per nm², for the two new faces together.", "With a U, the d or f electrons at a face may have several states, and no other was sought.", "The slab is bare and stoichiometric. A learned potential (PET-OMat) chose its cut and starting positions, from which r²SCAN+U relaxed it, with its middle held. A reconstruction may have been missed.", "The remaining notes are on the crystal's structure and ground state.", "In our tests on five chlorides and bromides, the gap in r²SCAN with a U was up to 1.5 eV too narrow. We have tested no fluoride, whose gap may be several eV too narrow.", "r²SCAN+U can choose the wrong magnetic order, or give one to a crystal that really has none."], "caution": "The crystal's structure or ground state is in some doubt; see the notes after the results.", "structure": {"cell": {"a": 5.602, "c": 5.535}, "sites": [["Ba", "1a", 0, 0, 0], ["Mn", "2d", "1/3", "2/3", 0.5], ["F", "6k", 0.3701, 0, 0.2901]], "relaxed_in": "r²SCAN+U (U = 1.7 eV on Mn)", "starting_structure": "a calculated one from the Alexandria database", "slab": {"atoms": 45, "thickness_A": 18.2, "surface_cell": {"a": 5.6, "b": 7.88, "gamma": 69.2}}}, "values": {"surface_energy_J_per_m2": 0.43, "ionisation_energy_eV": 5.63, "electron_affinity_eV": 2.22, "ionisation_energy_hse06_eV": 6.39, "electron_affinity_hse06_eV": 1.78, "gap_at_face_eV": 3.23, "filled_surface_states_above_valence_top_eV": 0.19, "tensile_surface_stress_averaged_over_directions_N_per_m": 0.6, "outer_atoms_move_out_from_slab_middle_A": {"F": -0.09}, "moment_within_spheres_of_topmost_atoms_μB": {"Mn": 4.11}, "their_moment_within_spheres_in_the_crystal_μB": {"Mn": 4.27}}, "ground_state": {"method": "r²SCAN+U", "program": "dft", "energy_above_hull_meV_per_atom": 26, "magnetic_order": "ferromagnetic", "kind_of_order_is_decided_in_this_method": false}, "notes_on_the_results": {"notes": ["The remaining notes are on the crystal's structure and ground state.", "The magnetic order is undecided, since the lowest states are too close to rank with confidence.", "The gap depends on the order: in r²SCAN+U and on the same k-points, another state, with opposed spins and no net moment, has a gap that is 0.25 eV wider."]}, "run_times": {"this_property": ["The learned potential PET-OMat, first guess at the structure, which DFT may not use (9 atoms): 11 s on 4 vCPUs (AMD EPYC).", "The learned potential PET-OMat, screening and relaxations of candidate slabs, 3 runs (at most 96 atoms): from 61 s (1 face) to 4.6 min (12 faces) on 16 vCPUs (AMD EPYC), summing to 7.0 min.", "r²SCAN+U relaxation in a fixed cell, 8 runs (spin-polarised, cell with vacuum): from 18 s (27 atoms, 9 k-points, 4 steps) to 2.2 min (90 atoms, 6 k-points, 8 steps) on 16 vCPUs, summing to 8.7 min.", "r²SCAN+U single point, 7 runs (spin-polarised): from 15 s (9 atoms, 108 k-points) to 3.4 min (36 atoms, 12 k-points, cell with vacuum) on 4 vCPUs, summing to 6.6 min.", "r²SCAN+U single point, 9 runs (spin-polarised, cell with vacuum): from 11 s (27 atoms, 6 k-points) to 85 s (90 atoms, 8 k-points) on 16 vCPUs (AMD EPYC), summing to 5.7 min.", "r²SCAN+U single point with band energies, 4 runs (spin-polarised, cell with vacuum): from 97 s (54 atoms, 12 k-points, bands at 18 k-points) to 4.3 min (90 atoms, 8 k-points, bands at 22 k-points) on 16 vCPUs (AMD EPYC), summing to 10 min.", "r²SCAN+U single point with band energies (9 atoms, 4×4×4 k-mesh, bands at 1 k-point, spin-polarised): 8 s on 4 vCPUs (Intel Xeon).", "HSE06 single point with band energies (9 atoms, 4×4×4 k-mesh, bands at 1 k-point, spin-polarised): 31 s on 16 vCPUs (AMD EPYC).", "HSE06 single point, 4 runs (spin-polarised, cell with vacuum): from 83 s (27 atoms, 9 k-points) to 4.4 min (54 atoms, 6 k-points) on 16 vCPUs (AMD EPYC), summing to 9.6 min.", "Together these used 12 vCPU-hours.", "These runs were for 4 cuts of its faces together."]}}